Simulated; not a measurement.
{"formula": "Sr2LaSbO6", "space_group": "R-3", "property": "electronic permittivity and Born charges", "method": {"name": "HSE06 perturbation theory, with the ions held, on the structure from r²SCAN", "program": "dft", "known_error": "In our tests of HSE06 on 19 crystals without moments, the electronic permittivity was typically 2% from the measured one, and at worst 35% too low."}, "notes": ["The indices and the reflectance, at normal incidence, hold well below the gap and above the vibrations, and the polarisability is by Clausius and Mossotti's relation. A single permittivity is a mean over directions, and the single index and the reflectance follow from the mean electronic permittivity. The principal indices are listed lowest first, and the birefringence is their spread.", "Tensors have x along a and y in the plane of a and b, and a Born tensor is that of the atom at its site's listed position, with a row for each direction of the field.", "The structure's stability wasn't tested in HSE06.", "The values leave out spin–orbit coupling.", "The remaining notes are on the crystal's structure and ground state.", "The gap in r²SCAN is typically 20 to 30% too narrow, by our tests."], "caution": "The crystal's structure or ground state is in some doubt; see the notes after the results.", "values": {"electronic_permittivity": 3.6, "refractive_index": 1.9, "principal_refractive_indices": [1.874, 1.909, 1.909], "birefringence": 0.035, "reflectance_below_the_gap": 0.096, "electronic_polarisability_Å3_per_formula_unit": 16.9, "electronic_permittivity_tensor": [[3.65, 0, 0], [0, 3.65, 0], [0, 0, 3.51]], "born_charges_e": [{"site": "Sr", "mean": 2.46, "tensor": [[2.53, 0.02, 0], [-0.02, 2.53, 0], [0, 0, 2.34]]}, {"site": "La", "mean": 4.24, "tensor": [[4.49, -0.34, 0], [0.34, 4.49, 0], [0, 0, 3.73]]}, {"site": "Sb", "mean": 4.96, "tensor": [[4.85, 0.32, 0], [-0.32, 4.85, 0], [0, 0, 5.19]]}, {"site": "O", "mean": -2.36, "tensor": [[-2.56, -0.44, 0.58], [-0.44, -2.24, 0.41], [0.65, 0.4, -2.27]]}]}, "structure": {"cell": {"a": 6.062, "c": 14.357}, "sites": [["Sr", "6c", 0, 0, 0.2623], ["La", "3a", 0, 0, 0], ["Sb", "3b", 0, 0, 0.5], ["O", "18f", 0.0404, 0.433, 0.2475]], "relaxed_in": "r²SCAN", "starting_structure": "a calculated one from the Open Quantum Materials Database"}, "ground_state": {"method": "r²SCAN", "program": "dft", "energy_above_hull_meV_per_atom": 12, "magnetic_order": "none"}, "notes_on_the_results": {"notes": ["The remaining notes are on the crystal's structure and ground state.", "The crystal lies 12 meV per atom above another structure of this formula, one from the Materials Project in space group P2_1/c."]}, "run_times": {"this_property": ["HSE06 single point (10 atoms, 16 k-points): 7 s on 16 vCPUs (Intel Xeon).", "HSE06 DFPT permittivity and Born charges with their ground state (10 atoms, 16 k-points, further k-points of its own for the field's response): 22 s on 16 vCPUs (AMD EPYC).", "Together these used 7.7 vCPU-minutes."]}}